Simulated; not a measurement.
{"formula": "HfIr2Au", "space_group": "P4/mmm", "property": "optical response and colour of a metal", "method": {"name": "r²SCAN", "program": "dft", "known_error": "In our tests on 21 metals, its reflectance near 633 nm missed the measured one by 4 percentage points in the median, but by 19 to 28 in copper, TiN and AuAl₂, and in an earlier test by 38 in VN."}, "notes": ["The spectrum is that of independent particles, without local fields or spin–orbit coupling. The free electrons' damping isn't calculated, but taken as 0.1 eV. The transitions between bands are smeared by 0.1 eV, and their lifetimes, which would smooth peaks and dips, are left out.", "A reflectance is a flat surface's at normal incidence, and the colour is that of its mirror reflection in daylight. They and ε are means over polarisations. The film is free-standing and has that mean ε, and the sunlight is AM1.5G. The sphere is far smaller than the wavelength, and a value for a range is a mean over photon energy. The dip is the lowest clear local minimum from 390 to 750 nm, and its place is only rough.", "r²SCAN puts the filled d bands of Au too high, so any transitions from them begin too low, in a true metal by some tenths of an eV.", "The lowest plasmon is taken as the first energy at which ε₁ rises through zero with an ε₂ under 2, or under 5 if that zero is sharp. The strongest peak of energy loss can lie far higher. Over 8 eV ε₁ often grazes zero, so the plasmon can be many eV wide, and another zero could have counted. Its energy hasn't been tested against measurement."], "values": {"unscreened_plasma_energy_of_free_electrons_eV": 4.37, "least_unscreened_plasma_energy_over_polarisations_eV": 3.96, "polarisation_of_plasmon_and_onset": "across c", "lowest_plasmon_eV": 13.68, "interband_onset_eV": null, "reflectance_percent": {"450 nm": 57, "550 nm": 51, "633 nm": 50, "650 nm": 50}, "permittivity_at_633_nm": {"ε1": 16, "ε2": 22}, "dip_in_reflectance": {"wavelength_nm": 660, "reflectance_percent": 50}, "interband_ε2": {"0.5 eV": 27, "0.75 eV": 33, "1 eV": 26, "1.25 eV": 20, "1.5 eV": 23, "2 eV": 22, "3 eV": 31, "5 eV": 12}, "colour_CIELAB": {"L*": 77, "a*": 3, "b*": -5, "C*": 6}, "sunlight_absorbed_by_an_opaque_piece_percent": 45, "daylight_through_a_10_nm_film_percent": 18, "width_of_hyperbolic_range_eV": 0.0, "absorption_of_a_small_sphere_in_water_um2_per_um3": {"400 to 700 nm": 7.3, "700 to 1350 nm": 4.3}, "mean_interband_ε2_from_800_to_2500_nm": 26}, "structure": {"cell": {"a": 4.075, "c": 3.85}, "sites": [["Hf", "1a", 0, 0, 0], ["Ir", "2e", 0, 0.5, 0.5], ["Au", "1c", 0.5, 0.5, 0]], "relaxed_in": "r²SCAN", "starting_structure": "a calculated one from the Alexandria database"}, "ground_state": {"method": "r²SCAN", "program": "dft", "energy_above_hull_meV_per_atom": 93, "magnetic_order": "none"}, "notes_on_the_results": {"notes": ["The free electrons' plasma energy is 4.37 eV (4.6 across c and 4.0 along c). The plasmon is given for light polarised across c, where the crystal conducts best. That polarisation's ε₁ first rises through zero at 0.70 eV, but with an ε₂ of 44 that is too damped to count as a plasmon. The lowest zero that is sharp, or has little loss, is the plasmon at 13.68 eV.", "Up to 8 eV, the mean ε₂ of the transitions between bands has local peaks of 34 at 0.8 eV and 35 at 2.8 eV. For light polarised across c, the ε₂ of the transitions between bands is already over 1 at 0.3 eV, the lowest energy that is looked at, so no onset is given. A clear window, in which it stays under 1 just above the plasmon, is looked for only where the plasmon lies under 5 eV.", "At 633 nm, depending on the polarisation, it reflects 49% across c and 54% along c, a contrast of 5 points.", "Between 0.5 and 5 eV, a small sphere of it in water absorbs with its most prominent peak at 3.40 eV, where its cross-section for each volume is 16 μm² per μm³ and ε is 2.0 + 18i for the polarisation that absorbs most. By 5 eV that cross-section has risen further, to 43. The sphere's plasmon needs ε₁ near −3.5 and a small ε₂.", "From 7.40 eV to 7.79 eV, ε₁ is negative for one polarisation and positive for another, and that is the widest of several such stretches. But to count as hyperbolic it has to be larger in size than ε₂ in both, and no such range is 0.05 eV wide. Within that stretch it comes nearest at 7.56 eV, where ε is 0.77 + 5.0i across c and −0.73 + 3.5i along c."]}, "run_times": {"this_property": ["r²SCAN single point with independent-particle optics (4 atoms, 896 k-points, 448-point k-mesh for the optics, 75 bands, k·p interpolation between the k-points): 36 s on 4 vCPUs (Intel Xeon)."]}}